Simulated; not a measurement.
{"formula": "BaV2F7", "space_group": "P2_1/c", "property": "orbital make-up of the electronic states", "method": {"name": "r²SCAN+U (U = 1 eV on V), with Löwdin's projections of the states", "program": "our DFT code", "known_error": "In our tests on eleven compounds of Cr to Ni, VASP's U, which acts on other orbitals than our DFT code's, gave the d states 1 to 9 points more of the valence edge, in one made the lowest empty state another band's, and moved the d states' centre up by up to 0.4 eV and the anion's p down by up to 0.6 in the five where those were compared, while another choice of orbitals often changes a share by 10 to 60% of itself."}, "notes": ["Our DFT code projects the states on free atoms' orbitals, made orthogonal by Löwdin's method, and our own script averages over energy, so counts and shares are approximate.", "A shell's centre is the mean energy of the middle 80% of its filled states, over all its element's atoms, and its marks are the means around their 10% and 90% points. Its count includes its share of the bonds, so a formally empty shell has one too.", "What a shell has below the lowest energy that is counted, as in the 2s bands of N, O and F, is left out, so its count can be short.", "Energies are from the valence-band top, and states are counted down to −12 eV, or −17 for Ba 5p. A shell may have gaps between its marks, so its centre is a mean and needn't be a level. Weight in a distant band can pull a mark far out, and the centre too.", "The U lowers the filled states of the shell that it acts on and raises the empty ones, so these figures depend on its size.", "The shares of the highest filled and the lowest empty state are means over any states that are degenerate with them. Those within 0.3 eV can differ, since a flatter band nearby can outweigh that state.", "The rest of the states lies in shells that aren't named, such as most elements' outer s, or in no orbital, as between the atoms. Most metals' empty p shells aren't projected on, so their neighbours' counts and shares take in part of that weight.", "The empty d shell of Ba is projected on for the shares, and not for the counts.", "The d shell of Ba is wide enough to take in part of the neighbours' states, so its weight in the filled states can be too high.", "These states are calculated without spin–orbit coupling, which would split Ba 5p.", "The remaining notes are on the crystal's structure and ground state.", "In our tests on five chlorides and bromides, the gap in r²SCAN with a U was up to 1.5 eV too narrow. We have tested no fluoride, whose gap may be several eV too narrow.", "r²SCAN+U can choose the wrong magnetic order, or give one to a crystal that really has none."], "caution": "The crystal's structure or ground state is in some doubt; see the notes after the results.", "structure": {"cell": {"a": 5.52, "b": 10.979, "c": 9.029, "beta": 94.79}, "sites": [["Ba", "4e", 0.2279, 0.1657, 0.0355], ["V", "4e", 0.1747, 0.5652, 0.1202], ["V", "4e", 0.3143, 0.619, 0.7396], ["F", "4e", 0.0098, 0.5138, 0.7176], ["F", "4e", 0.1153, 0.7342, 0.211], ["F", "4e", 0.1443, 0.0958, 0.5057], ["F", "4e", 0.296, 0.5944, 0.526], ["F", "4e", 0.3409, 0.6447, 0.9525], ["F", "4e", 0.3866, 0.2137, 0.7738], ["F", "4e", 0.4988, 0.5313, 0.2409]], "relaxed_in": "r²SCAN+U (U = 1 eV on V)", "starting_structure": "a guess, made by putting other elements into another crystal's structure, and relaxing or resizing it with learned potentials"}, "values": {"filled_shells": {"Ba 5p": {"electrons_per_atom": 6.0, "centre_eV": -13.12, "lower_mark_eV": -13.2, "upper_mark_eV": -12.1}, "V 3d": {"electrons_per_atom": 3.2, "centre_eV": -2.23, "lower_mark_eV": -7.3, "upper_mark_eV": -0.2}, "F 2p": {"electrons_per_atom": 5.6, "centre_eV": -6.28, "lower_mark_eV": -7.6, "upper_mark_eV": -5.2}}, "shares_within_0.3_eV_of_the_valence_band_top_percent": {"V 3d": 91, "F 2p": 8, "the rest": 1}, "shares_within_0.3_eV_of_the_conduction_band_bottom_percent": {"V 3d": 87, "F 2p": 12, "the rest": 1}, "shares_of_the_highest_filled_state_percent": {"V 3d": 90, "F 2p": 10, "the rest": 1}, "shares_of_the_lowest_empty_state_percent": {"V 3d": 88, "F 2p": 11, "the rest": 1}, "other_spins_edge_below_the_valence_band_top_eV": 4.91, "other_spins_edge_above_the_conduction_band_bottom_eV": 2.07, "top_and_bottom_have_opposite_spins": false}, "ground_state": {"method": "r²SCAN+U", "program": "our DFT code", "energy_above_hull_meV_per_atom": 0, "magnetic_order": "ferromagnetic", "kind_of_order_is_decided_in_this_method": false}, "notes_on_the_results": {"notes": ["The highest energy at which Ba 5p holds most of the states is −12.94 eV, and the next band begins 4.65 eV above that.", "The remaining notes are on the crystal's structure and ground state.", "The magnetic order is undecided, since the lowest states are too close to rank with confidence.", "The gap depends on the order: in r²SCAN+U and on the same k-points, another state, with opposed spins and no net moment, has a gap that is 0.09 eV wider.", "The electrons with a U may settle in several states, and this is the lowest that a search found in this cell."]}, "run_times": {"this_property": ["Our DFT code, r²SCAN+U single point with density of states, 2 runs (40 atoms, 72 k-points, 350-point k-mesh for the density of states, spin-polarised): 12 to 18 min each on 16 vCPUs (Intel Xeon).", "Of these, the runs added for the analysis of the shells (methods run: r²SCAN+U) used 4.9 vCPU-hours.", "Of these, the runs added for the analysis of the band edges (methods run: r²SCAN+U) used 3.3 vCPU-hours.", "A calculation may also rest on runs that weren't added for it."]}}